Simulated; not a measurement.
{"formula": "Fr2MgF4", "space_group": "I4/mmm", "property": "refractive index and optical absorption", "method": {"name": "r²SCAN by independent particles, moved to HSE06's gap, without excitons, local fields, phonons or spin–orbit coupling", "program": "dft", "known_error": "In our tests on 54 crystals with direct gaps over 1.2 eV, it missed the refractive index measured below the gap by 3% on average, while Abbe numbers were about a quarter too high, and absorption near the edge was often only half the measured."}, "notes": ["The onsets rest on HSE06's gap, which is too narrow in such halides, and leave out excitons, which lower a real edge and so take back part of that error. In our tests on five, that gap lay from 1.5 eV under the measured edge of absorption to 0.3 above it.", "The remaining notes are on the crystal's structure and ground state.", "Rough estimates, from structures that learned potentials relaxed, put some other structures of this formula higher, and DFT didn't calculate them.", "Nearly all the compounds of Fr from which the hull is built are copies of like elements' compounds, so a missing competing phase is likelier than usual.", "The gap of a halide in r²SCAN is typically 25 to 35% too narrow, by our tests.", "With spin–orbit coupling a gap in r²SCAN is usually too narrow, so it needn't be nearer the real one than the gap without."], "caution": "Some of these results are doubtful; see the notes after them.", "structure": {"cell": {"a": 4.232, "c": 15.275}, "sites": [["Fr", "4e", 0, 0, 0.3502], ["Mg", "2a", 0, 0, 0], ["F", "4c", 0, 0.5, 0], ["F", "4e", 0, 0, 0.128]], "relaxed_in": "r²SCAN", "starting_structure": "a guess, made by putting other elements into another crystal's structure, with its cell estimated from like compounds, by learned potentials and a fit to DFT's volumes"}, "values": {"refractive_index_at_long_wavelengths": 1.58, "electronic_permittivity": 2.51, "refractive_index_at_589_nm": 1.6, "refractive_index_at_589_nm_by_polarisation": {"across c": 1.6, "along c": 1.59}, "birefringence_at_long_wavelengths": 0.001, "birefringence_at_589_nm": 0.001, "abbe_number": 78, "onset_of_direct_absorption_at_1_per_μm_eV": 7.61, "onset_above_band_gap_eV": 0.1, "onset_of_direct_absorption_at_10_per_μm_eV": 8.49, "direct_absorption_at_589_nm_per_μm": 0, "efficiency_of_an_ideal_solar_cell_0.5_μm_thick_by_direct_absorption_percent": 0.0}, "ground_state": {"method": "r²SCAN", "program": "dft", "energy_above_hull_meV_per_atom": 4, "magnetic_order": "none"}, "notes_on_the_results": {"notes": ["Every transition is moved up by 1.01 eV, which makes the least direct gap 7.59 eV, as in HSE06. The band gap in HSE06 is 7.51 eV, and without phonons nothing is absorbed between the two.", "The transition across r²SCAN's least direct gap, at Γ, is allowed: its Kane energy 2|p|²/m is 5.82 eV, as a mean over polarisations (8.7 across c and 0.00 along c). That is summed over the 2 transitions within about 0.03 eV of the lowest.", "Some polarisation reaches 1 per μm at 7.60 eV, and at 7.76 eV all of them do, a spread of 0.16 eV. By axis, it is first reached at 7.60 eV across c and 7.76 eV along c.", "Up to 15 eV, the mean ε₂, smoothed by 0.1 eV, has peaks of 2.0 at 10.2 eV and 4.3 at 12.6 eV.", "Spin–orbit coupling, which is left out, narrows the least direct gap by 0.51 eV, and may move the onsets by as much."]}, "run_times": {"this_property": ["HSE06 single point with band energies (7 atoms, 75 k-points, bands at 5 k-points): 13 s on 16 vCPUs (Intel Xeon).", "r²SCAN single point with independent-particle optics, 2 runs (7 atoms, 147 k-points): 15 s (1 k-point for the optics, 20 empty bands) and 1.9 min (32 empty bands, k·p interpolation between the k-points) on 4 vCPUs (Intel Xeon).", "Together these used 12 vCPU-minutes."]}}